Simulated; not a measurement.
{"material": "HfO2 with Co on 9.38% of the cation sites and compensating vacancies on 4.69% of the O sites, stress-free", "wanted": "its permittivity, stiffness and piezoelectric constants", "series": ["HfO2 with 3 X on cation sites and 3 anion vacancies, in a cell of 32 formula units, stress-free: the element X changes", "HfO2 with n Co on cation sites and n anion vacancies, in a cell of 32 formula units, stress-free: the number n changes", "Fluorite oxides with 3 Co on cation sites and 3 anion vacancies, in a cell of 32 formula units, stress-free: the host changes"], "method": "Plane-wave PAW DFT in our DFT code, at 0 K, in a neutral periodic cell of 32 formula units, Hf29Co3O61, with a smooth cutoff centred at 570 eV (510 in HSE06). Structures were searched with the learned potential PET-MAD, and relaxed on the forces of r²SCAN+rVV10. The cations are in one fixed quasi-random arrangement. Vacancies and guest anions are on the lowest sites that a search of each stress-free phase found. The search for the tetragonal phase leans against forms in which Hf and Zr lose their eighth bond, so such a form can lie lower. The cell's edges are relaxed and its angles held, but for the monoclinic one. The moments of Co start high and parallel, and there is no Hubbard U. Values in r²SCAN, PBEsol, LDA and HSE06 are each relaxed again in that functional, on its own lattice. Gaps are between the last filled and the first empty level on four k-points that include Γ, after a search for lower electronic states. Optical permittivities and Born charges are by perturbation theory, on k-points that our DFT code refines. The ions' harmonic response, the stiffness and the Berry phases are by finite differences on the k-point (¼, ¼, ¼), and in HSE06 on those four points.", "definitions": "Permittivities are relative and at fixed strain, stiffnesses are at fixed field, and piezoelectric constants are the proper ones. All are those of one domain, with no part from moving walls, hopping defects or a change of phase. Axes 1, 2 and 3 are x, y and z, which lie along or near each cell's a, b and c. In the polar phase a is the long axis, and c points along the polarisation as counted from the fluorite structure. The tetragonal phase has a cell like the fluorite's, and its fourfold axis is that of its largest shift, which is usually a. d33f is along c, with the plane across it clamped. A mean is a third of the trace. The effective polar frequency is that at which one vibration with all the Born charges' strength would give the ions' part of the permittivity. The shifts are means along axis 3, for a field or a strain along it, and linearity is tested only there. Coordinations are Hoppe's effective ones.", "known_errors": ["Mean errors of r²SCAN+rVV10 against measurements at room temperature, with marks that were set beforehand: monoclinic and polar fluorites' static permittivity, 17% on 4 values (mark 25%); bulk yttria-stabilised zirconia's static permittivity, 21% on 4 values (mark 20%) and 44% on 1 change with doping, which misses; doped tetragonal and cubic films' static permittivity, 41% on 6 values (mark 25%), which misses; yttria-stabilised zirconia's optical permittivity, 9% on 1 value (mark 10%).", "For HfO2 and its alloys alone, the sizes were off by these amounts: static permittivity −31 to +145% (8 values).", "For ZrO2 and its alloys alone, the sizes were off by these amounts: static permittivity −11 to +27% (6 values); optical permittivity +9% (1 value).", "Laboratories differ by up to about half on these permittivities. Stiffnesses, piezoelectric constants, strained films and uncompensated vacancies weren't checked against measurements.", "Against denser k-meshes, in one or two doped cells, the semilocal permittivities, stiffnesses and e33 moved by 0.2% at most, and the shears' e by under 2%, but the one k-point splits tetragonal HfO2's two equal principal values by up to 6%.", "In 16 polar cells VASP, along our DFT code's patterns of shifts, differed on average by 2.9% in the ions' part of ε33, 3.7% in e33 and 0.6% in C33.", "In 3 doped hafnias, the standard deviation between two or three quasi-random arrangements was 0 to 2% in the monoclinic phase's mean static permittivity, 1 to 5% in the polar one's, 18 to 39% in the tetragonal one's and 7 to 43% in e33.", "In 5 doped zirconias, the standard deviation between two or three quasi-random arrangements was 0 to 1% in the monoclinic phase's mean static permittivity, 1 to 10% in the polar one's, 2 to 7% in the tetragonal one's and 3 to 32% in e33."], "doubts": ["Some of these results are doubtful; see the notes after them."], "phases": {"polar orthorhombic (Pca2₁)": {"mean_static_permittivity": {"r²SCAN+rVV10": 21.7, "r²SCAN": 22.0, "HSE06": 21.5}, "static_permittivity_11_22_33": {"r²SCAN+rVV10": [18.7, 22.4, 24.1], "r²SCAN": [19.0, 23.0, 23.9], "HSE06": [18.4, 22.1, 23.9]}, "mean_optical_permittivity": {"r²SCAN+rVV10": 4.71, "r²SCAN": 4.68, "HSE06": 4.34}, "e33_C_per_m2": {"r²SCAN+rVV10": -0.98, "r²SCAN": -0.88, "HSE06": -0.8}, "e31_C_per_m2": {"r²SCAN+rVV10": -0.31, "r²SCAN": -0.6, "HSE06": -0.42}, "e32_C_per_m2": {"r²SCAN+rVV10": -1.01, "r²SCAN": -0.98, "HSE06": -0.89}, "e15_C_per_m2": {"r²SCAN+rVV10": 0.15, "r²SCAN": 0.09, "HSE06": 0.12}, "e24_C_per_m2": {"r²SCAN+rVV10": 0.83, "r²SCAN": 0.77, "HSE06": 0.75}, "d33_pm_per_V": {"r²SCAN+rVV10": -2.1, "r²SCAN": -1.5, "HSE06": -1.4}, "d31_pm_per_V": {"r²SCAN+rVV10": 1.4, "r²SCAN": -0.1, "HSE06": 0.5}, "d32_pm_per_V": {"r²SCAN+rVV10": -2.3, "r²SCAN": -1.9, "HSE06": -1.9}, "d15_pm_per_V": {"r²SCAN+rVV10": 2.6, "r²SCAN": 1.6, "HSE06": 2.3}, "d24_pm_per_V": {"r²SCAN+rVV10": 13.5, "r²SCAN": 12.2, "HSE06": 11.9}, "d33f_pm_per_V": {"r²SCAN+rVV10": -2.44, "r²SCAN": -2.21, "HSE06": -1.94}, "C11_C22_C33_GPa": {"r²SCAN+rVV10": [346, 375, 377], "r²SCAN": [335, 373, 376], "HSE06": [326, 378, 381]}, "C23_C13_C12_GPa": {"r²SCAN+rVV10": [129, 117, 142], "r²SCAN": [127, 111, 135], "HSE06": [125, 104, 130]}, "C44_C55_C66_GPa": {"r²SCAN+rVV10": [69, 70, 98], "r²SCAN": [69, 67, 96], "HSE06": [70, 65, 94]}, "Hill_bulk_and_shear_moduli_GPa": {"r²SCAN+rVV10": [206, 91], "r²SCAN": [201, 90], "HSE06": [198, 90]}, "gap_eV": {"r²SCAN+rVV10": 1.34, "r²SCAN": 1.41, "PBEsol": 0.11, "LDA": 0.01, "HSE06": 3.93}, "lattice_constants_A": {"r²SCAN+rVV10": [5.189, 5.018, 5.046], "r²SCAN": [5.206, 5.031, 5.061], "PBEsol": [5.189, 5.015, 5.042], "LDA": [5.141, 4.97, 4.994], "HSE06": [5.204, 5.037, 5.066]}, "no_value": {"PBEsol": "Its gap is under 0.3 eV, so no response was calculated.", "LDA": "Its gap is under 0.3 eV, so no response was calculated."}, "what_explains_them_in_r²SCAN+rVV10": {"volume_per_cation_site_A3": 32.84, "density_g_per_cm3": 10.0, "by_element": {"Co": {"coordination": 5.2, "bond_A": 2.098, "bader_charge_e": 1.37, "mean_born_charge_e": 2.31, "shift_against_O_pm_per_MV_per_cm": 0.95, "shift_against_O_pm_per_percent_of_strain": -1.13}, "Hf": {"coordination": 6.5, "bond_A": 2.119, "bader_charge_e": 2.72, "mean_born_charge_e": 5.15, "shift_against_O_pm_per_MV_per_cm": 0.84, "shift_against_O_pm_per_percent_of_strain": -0.77}, "O": {"coordination": 3.4, "bond_A": 2.118, "bader_charge_e": -1.36, "mean_born_charge_e": -2.56}}, "largest_shear_stress_that_the_held_shape_leaves_GPa": 1.3, "anions'_mean_polar_shift_A": 0.236, "moment_muB": 9.0, "vacancies'_and_guest_anions'_sites": [{"what": "anion vacancy", "bonded_sites": ["Co", "Hf", "Hf"], "nearest_dopant_A": 2.2, "nearest_vacancy_A": 2.8}, {"what": "anion vacancy", "bonded_sites": ["Co", "Hf", "Hf"], "nearest_dopant_A": 2.0, "nearest_vacancy_A": 3.0}, {"what": "anion vacancy", "bonded_sites": ["Co", "Co", "Hf", "Hf"], "nearest_dopant_A": 2.1, "nearest_vacancy_A": 2.8}], "effective_polar_frequency_per_cm": 295, "ions'_part_of_the_permittivity_33": {"linear": 19.4, "between fields of ±1 MV/cm": 19.4}, "with_the_ions_clamped": {"e33_C_per_m2": 0.52, "C33_GPa": 439}, "ions'_part_of_e33_C_per_m2": {"linear": -1.5, "between strains of ±0.5%": -1.5}}}, "tetragonal (P4₂/nmc)": {"mean_static_permittivity": {"r²SCAN+rVV10": 24.0, "r²SCAN": 24.7, "PBEsol": 25.4, "HSE06": 23.5}, "static_permittivity's_principal_values": {"r²SCAN+rVV10": [21.1, 23.8, 27.1], "r²SCAN": [21.4, 24.7, 27.9], "PBEsol": [22.5, 25.8, 28.0], "HSE06": [20.6, 23.5, 26.4]}, "mean_optical_permittivity": {"r²SCAN+rVV10": 4.72, "r²SCAN": 4.69, "PBEsol": 5.25, "HSE06": 4.36}, "Hill_bulk_and_shear_moduli_GPa": {"r²SCAN+rVV10": [216, 89]}, "gap_eV": {"r²SCAN+rVV10": 1.61, "r²SCAN": 1.64, "PBEsol": 0.45, "LDA": 0.12, "HSE06": 4.38}, "lattice_constants_A": {"r²SCAN+rVV10": [5.091, 5.061, 5.073], "r²SCAN": [5.108, 5.075, 5.085], "PBEsol": [5.091, 5.056, 5.072], "LDA": [5.044, 5.009, 5.029], "HSE06": [5.108, 5.079, 5.086]}, "share_of_Hf_and_Zr_with_eight_bonds_of_those_that_vacancies_allow": {"r²SCAN+rVV10": 0.39, "r²SCAN": 0.39, "PBEsol": 0.44, "LDA": 0.44, "HSE06": 0.39}, "no_value": {"LDA": "Its gap is under 0.3 eV, so no response was calculated."}, "what_explains_them_in_r²SCAN+rVV10": {"volume_per_cation_site_A3": 32.68, "density_g_per_cm3": 10.051, "by_element": {"Co": {"coordination": 4.5, "bond_A": 2.039, "bader_charge_e": 1.36, "mean_born_charge_e": 2.22, "shift_against_O_pm_per_MV_per_cm": 0.79}, "Hf": {"coordination": 6.7, "bond_A": 2.131, "bader_charge_e": 2.73, "mean_born_charge_e": 5.18, "shift_against_O_pm_per_MV_per_cm": 0.74}, "O": {"coordination": 3.5, "bond_A": 2.127, "bader_charge_e": -1.36, "mean_born_charge_e": -2.57}}, "largest_shear_stress_that_the_held_shape_leaves_GPa": 0.8, "anions'_mean_tetragonal_shift_along_a_b_c_A": [0.2, 0.02, 0.09], "moment_muB": 9.0, "vacancies'_and_guest_anions'_sites": [{"what": "anion vacancy", "bonded_sites": ["Co", "Hf", "Hf", "Hf"], "nearest_dopant_A": 2.1, "nearest_vacancy_A": 3.2}, {"what": "anion vacancy", "bonded_sites": ["Co", "Hf", "Hf", "Hf"], "nearest_dopant_A": 2.1, "nearest_vacancy_A": 3.2}, {"what": "anion vacancy", "bonded_sites": ["Co", "Hf", "Hf", "Hf"], "nearest_dopant_A": 2.1, "nearest_vacancy_A": 5.2}], "effective_polar_frequency_per_cm": 277, "ions'_part_of_the_permittivity_33": {"linear": 18.5, "between fields of ±1 MV/cm": 18.5}}}, "monoclinic (P2₁/c)": {"mean_static_permittivity": {"r²SCAN+rVV10": 16.4, "r²SCAN": 16.7, "PBEsol": 17.4, "LDA": 16.8, "HSE06": 16.1}, "static_permittivity's_principal_values": {"r²SCAN+rVV10": [14.4, 17.0, 17.7], "r²SCAN": [14.7, 17.5, 18.1], "PBEsol": [15.3, 18.2, 18.9], "LDA": [14.7, 17.5, 18.2], "HSE06": [14.3, 16.8, 17.4]}, "mean_optical_permittivity": {"r²SCAN+rVV10": 4.54, "r²SCAN": 4.51, "PBEsol": 5.02, "LDA": 5.17, "HSE06": 4.18}, "Hill_bulk_and_shear_moduli_GPa": {"r²SCAN+rVV10": [203, 91]}, "gap_eV": {"r²SCAN+rVV10": 2.02, "r²SCAN": 2.08, "PBEsol": 0.72, "LDA": 0.31, "HSE06": 4.32}, "lattice_constants_A": {"r²SCAN+rVV10": [5.274, 5.107, 5.121], "r²SCAN": [5.291, 5.123, 5.133], "PBEsol": [5.273, 5.105, 5.124], "LDA": [5.226, 5.057, 5.082], "HSE06": [5.291, 5.134, 5.134]}, "what_explains_them_in_r²SCAN+rVV10": {"angles_deg": [90.0, 90.0, 99.3], "volume_per_cation_site_A3": 34.03, "density_g_per_cm3": 9.651, "by_element": {"Co": {"coordination": 5.6, "bond_A": 2.114, "bader_charge_e": 1.37, "mean_born_charge_e": 2.22, "shift_against_O_pm_per_MV_per_cm": 0.53}, "Hf": {"coordination": 6.5, "bond_A": 2.115, "bader_charge_e": 2.71, "mean_born_charge_e": 5.06, "shift_against_O_pm_per_MV_per_cm": 0.49}, "O": {"coordination": 3.4, "bond_A": 2.116, "bader_charge_e": -1.36, "mean_born_charge_e": -2.51}}, "largest_shear_stress_that_the_held_shape_leaves_GPa": 0.6, "moment_muB": 9.0, "vacancies'_and_guest_anions'_sites": [{"what": "anion vacancy", "bonded_sites": ["Co", "Hf", "Hf"], "nearest_dopant_A": 2.0, "nearest_vacancy_A": 6.1}, {"what": "anion vacancy", "bonded_sites": ["Co", "Hf", "Hf"], "nearest_dopant_A": 2.0, "nearest_vacancy_A": 3.9}, {"what": "anion vacancy", "bonded_sites": ["Co", "Hf", "Hf"], "nearest_dopant_A": 2.1, "nearest_vacancy_A": 3.9}], "effective_polar_frequency_per_cm": 345, "ions'_part_of_the_permittivity_33": {"linear": 12.4, "between fields of ±1 MV/cm": 12.4}}}}, "changes": {"from": "HfO2, stress-free", "the polar phase's mean static permittivity": {"r²SCAN+rVV10": 0.8, "r²SCAN": 0.4, "HSE06": 0.7, "methods_agree_on_the_sign": "yes"}, "the polar phase's e33, in C/m²": {"r²SCAN+rVV10": 0.42, "r²SCAN": 0.39, "HSE06": 0.5, "methods_agree_on_the_sign": "yes"}, "the polar phase's d33 with its plane clamped, in pm/V": {"r²SCAN+rVV10": 0.98, "r²SCAN": 0.89, "HSE06": 1.17, "methods_agree_on_the_sign": "yes"}, "the tetragonal phase's mean static permittivity": {"r²SCAN+rVV10": -55.6, "r²SCAN": -97.4, "PBEsol": -60.0, "HSE06": -57.8, "methods_agree_on_the_sign": "yes"}, "the monoclinic phase's mean static permittivity": {"r²SCAN+rVV10": -0.9, "r²SCAN": -0.9, "PBEsol": -0.8, "LDA": -0.7, "HSE06": -0.9, "methods_agree_on_the_sign": "yes"}}, "r²SCAN+rVV10_structure_of_the_polar_phase": {"cell_A": [[10.377, 0.0, 0.0], [0.0, 10.035, 0.0], [0.0, 0.0, 10.092]], "fractional_positions": {"Co": "0.9810 0.9997 0.9881; 0.7627 0.4930 0.7552; 0.4683 0.4890 0.4837", "Hf": "0.9849 0.9916 0.5063; 0.0127 0.7580 0.7612; 0.0173 0.7608 0.2522; 0.9795 0.4888 0.9971; 0.9966 0.4835 0.4948; 0.0136 0.2614 0.7500; 0.0189 0.2510 0.2410; 0.7669 0.9875 0.7531; 0.7740 0.9951 0.2458; 0.7479 0.7655 0.0147; 0.7303 0.7735 0.4979; 0.7646 0.4919 0.2580; 0.7367 0.2571 0.0001; 0.7451 0.2494 0.4863; 0.4875 0.9888 0.9990; 0.4815 0.0022 0.5009; 0.5046 0.7547 0.7380; 0.5154 0.7569 0.2496; 0.4871 0.4901 0.0036; 0.5089 0.2531 0.7566; 0.5153 0.2635 0.2538; 0.2585 0.9889 0.7581; 0.2664 0.9900 0.2487; 0.2319 0.7589 0.0026; 0.2316 0.7577 0.5044; 0.2747 0.4921 0.7514; 0.2670 0.4911 0.2474; 0.2303 0.2550 0.0007; 0.2384 0.2603 0.4995", "O": "0.8641 0.8548 0.8764; 0.8780 0.8438 0.6260; 0.8687 0.8605 0.3783; 0.8827 0.8543 0.1316; 0.9071 0.5998 0.8314; 0.9191 0.6012 0.3489; 0.8194 0.5940 0.0867; 0.8728 0.3442 0.8752; 0.8640 0.3814 0.6177; 0.8736 0.3551 0.3698; 0.8822 0.3600 0.1260; 0.9323 0.0869 0.7980; 0.8103 0.0802 0.5675; 0.9325 0.0940 0.3297; 0.8200 0.0969 0.0757; 0.6181 0.8593 0.8705; 0.6221 0.8999 0.6206; 0.6176 0.8967 0.3760; 0.6364 0.8982 0.1239; 0.6567 0.6406 0.6439; 0.6759 0.6574 0.3386; 0.5769 0.6575 0.0717; 0.6183 0.3968 0.8605; 0.6212 0.3943 0.3951; 0.6335 0.3949 0.1290; 0.6758 0.1469 0.8298; 0.5730 0.1797 0.5741; 0.6844 0.1620 0.3162; 0.5640 0.1612 0.0704; 0.3652 0.8531 0.8744; 0.3806 0.8633 0.6249; 0.3670 0.8560 0.3782; 0.3893 0.8545 0.1240; 0.4420 0.5926 0.8304; 0.3409 0.6113 0.5878; 0.4299 0.5919 0.3127; 0.3200 0.5891 0.0694; 0.3684 0.3547 0.8767; 0.3912 0.3611 0.6266; 0.3655 0.3523 0.3701; 0.3832 0.3528 0.1243; 0.4316 0.0850 0.8208; 0.3166 0.0942 0.5746; 0.4368 0.0915 0.3217; 0.3190 0.0844 0.0667; 0.1170 0.8941 0.8811; 0.1292 0.8941 0.6294; 0.1162 0.8949 0.3806; 0.1423 0.8809 0.1370; 0.1788 0.6563 0.8234; 0.0603 0.6540 0.5801; 0.1770 0.6514 0.3348; 0.0671 0.6531 0.0780; 0.1181 0.3986 0.8729; 0.1397 0.3976 0.6239; 0.1188 0.3914 0.3714; 0.1335 0.3937 0.1229; 0.1814 0.1642 0.8167; 0.0596 0.1707 0.5636; 0.1862 0.1579 0.3209; 0.0704 0.1570 0.0705"}}, "notes_on_the_results": {"doubts": ["In every method the tetragonal cell has distorted with the cell's own period, and only 39 to 44% of the Hf and Zr that could have eight bonds keep them. That can halve its permittivity.", "In PBEsol the tetragonal phase's gap is under 0.6 eV, where a functional's error in the gap can weigh heavily on the responses.", "In LDA the monoclinic phase's gap is under 0.6 eV, where a functional's error in the gap can weigh heavily on the responses."]}, "run_times": ["one phase's search with PET-MAD, and its r²SCAN+rVV10 relaxations in our DFT code, 6 runs (93 atoms): 3,095 to 8,556 s each on 8 vCPUs (AMD EPYC).", "r²SCAN+rVV10 relaxations and responses to fields and strains, for 3 phases, in our DFT code (93 atoms): 883 s on one H200.", "the phases relaxed again in r²SCAN, in our DFT code, with steps from PET-MAD (93 atoms): 885 s on 8 vCPUs (AMD EPYC).", "r²SCAN relaxations and responses to fields and strains, for 3 phases, in our DFT code (93 atoms): 532 s on one H200.", "the phases relaxed again in PBEsol, in our DFT code, with steps from PET-MAD (93 atoms): 377 s on 8 vCPUs (AMD EPYC).", "PBEsol relaxations and responses to fields and strains, for 3 phases, in our DFT code (93 atoms): 135 s on one H200.", "the phases relaxed again in LDA, in our DFT code, with steps from PET-MAD (93 atoms): 704 s on 8 vCPUs (AMD EPYC).", "LDA relaxations and responses to fields and strains, for 3 phases, in our DFT code (93 atoms): 79 s on one H200.", "HSE06 relaxations and responses to fields and strains, for 3 phases, in our DFT code (93 atoms): 2,126 s on one H200."]}